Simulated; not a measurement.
{"pair": "Ta–Ir", "atomic_numbers": [73, 77], "series": ["Short-range repulsion between Ta and another atom", "Short-range repulsion between Ir and another atom"], "about": "The energy of two neutral atoms as they're pushed together, over that of the separate atoms in the same method. It sets how an ion scatters and slows in plasma etching, sputtering and implantation. Each value is that of the lowest electronic state found with the nuclei at rest. A real collision can be too fast to stay in that state, and can eject electrons, and in a solid the neighbours change the last few eV.", "method": "All-electron calculations in PySCF, spin-unrestricted, with scalar relativity (spin-free X2C), Gaussian nuclei, density fitting and no spin–orbit coupling. The basis is Dyall's uncontracted all-electron triple-zeta one, to which we added even-tempered diffuse functions, and d and f functions in its gaps. It has no counterpoise correction. Of the functionals, r²SCAN is the main one, and only ωB97M-V has a term for dispersion.", "search": "At each distance r²SCAN searched the spins and the numbers of filled σ, π, δ and φ orbitals, in the like double-zeta basis, with real orbitals and the symmetry C2v. It moved one electron at a time, tried the neighbouring distances' configurations and orbitals, and tried opposite spins on the two atoms. The other methods ranked up to twelve of its configurations within 2 eV of its lowest, in that basis. Its own lowest few and each of theirs were then run in the triple-zeta basis, where each method gives its lowest. They all start from r²SCAN's orbitals, so they can miss a state that it puts higher or lacks, as where Hartree–Fock would part the two spins further, or slide into another of the same symmetry. No solution's stability was tested, so one may be a saddle point, and too high. For each free atom, up to eight within 2 eV were run in every method. A d-block atom was also run from every high-spin filling of its s and d orbitals, and of their hybrids. Under about 100 eV, Hartree–Fock then made a like search of its own for the pair, and gives the lower of its two results. MP2 and CCSD(T) weren't run on that search's states.", "formulas": "ZBL, Kr–C and Molière aren't calculations of this pair. They're the general screened Coulomb formulas that simulators of sputtering and implantation use, with the last two on Firsov's screening length, as in SDTrimSP's manual (Mutzke et al., report IPP 2019-02).", "numerical_checks": "A sample of 89 pairs was searched again, about twice as widely. Atoms with open d shells are the hardest to search, and there is one such atom in 39 of those pairs, and two in 14. Of the sample's 1845 distances, the second search was over 0.05 eV lower at 5 (at worst by 0.08 eV, for Mg–La at 2.2 Å, or 4% of its energy of 2.11 eV), and the first at 4 (at worst by 0.12 eV, for Br–Zr at 2 Å, or 7.1% of its energy of -1.67 eV). At 24 test geometries of 12 pairs, a much finer grid, exact integrals on the same density, and dropping fewer nearly dependent functions each moved r²SCAN's repulsion by at most 0.004 eV, and at most 0.7%.", "lab_check": "This sort of pair hasn't been checked against measurements, which we have only for pairs of noble gases. Pairs of noble gases missed our check against 26 curves of 14 pairs, which were fitted to the scattering of fast beams between 1954 and 1974, and mostly come from one review (Leonas, Sov. Phys. Usp. 15, 266 (1973)). At the middles of those curves, from 0.4 to 78 eV, r²SCAN's closest approach is off by a mean 5.4% (the mark was 5%, the signed mean is +3.7% and the worst 13%), CCSD(T)'s by 5.4% and the ZBL formula's by 9.7%. In its changes between pairs, of a mean 0.61 Å, r²SCAN is off by 21% (the mark was a third), with the right sign in 219 of the 222 over 0.1 Å.", "doubts": ["All the methods lack spin–orbit coupling, which is strong in Ir and Ta. In rough tests of six pairs with W, Pt, Pb or Bi (smeared r²SCAN without spin, in the double-zeta basis), it raised the repulsion by 8 to 48% at 2 to 5 eV, and moved it by up to 5% near 35 eV, and by at most 0.6% over 200 eV. So the last few eV are probably too low, and the free atom's spin needn't be the real one's."], "free_atoms_in_r²SCAN": {"Ta": {"spin": 3, "highest_filled_level_eV": -4.72}, "Ir": {"spin": 3, "highest_filled_level_eV": -5.71}}, "energies_eV": [{"distance_Å": 0.45, "r²SCAN": 7420.0, "LDA": 7402.2, "PBE0": 7415.0, "ωB97M-V": 7419.1, "Hartree–Fock": 7423.1, "ZBL": 8713.3, "Kr–C": 7170.1, "Molière": 9192.0}, {"distance_Å": 0.5, "r²SCAN": 5216.9, "LDA": 5202.2, "PBE0": 5212.8, "ωB97M-V": 5215.9, "Hartree–Fock": 5218.0, "ZBL": 6241.8, "Kr–C": 5053.7, "Molière": 6661.7}, {"distance_Å": 0.6, "r²SCAN": 2631.1, "LDA": 2621.3, "PBE0": 2628.6, "ωB97M-V": 2630.9, "Hartree–Fock": 2630.1, "ZBL": 3377.0, "Kr–C": 2648.7, "Molière": 3609.6}, {"distance_Å": 0.7, "r²SCAN": 1425.7, "LDA": 1418.6, "PBE0": 1424.4, "ωB97M-V": 1426.1, "Hartree–Fock": 1425.6, "ZBL": 1926.7, "Kr–C": 1463.3, "Molière": 2014.3}, {"distance_Å": 0.8, "r²SCAN": 806.5, "LDA": 801.0, "PBE0": 806.0, "ωB97M-V": 807.4, "Hartree–Fock": 808.3, "ZBL": 1144.2, "Kr–C": 838.5, "Molière": 1148.0}, {"distance_Å": 0.9, "r²SCAN": 467.7, "LDA": 463.3, "PBE0": 467.6, "ωB97M-V": 468.7, "Hartree–Fock": 470.8, "ZBL": 701.9, "Kr–C": 493.1, "Molière": 664.7}, {"distance_Å": 1.0, "r²SCAN": 276.4, "LDA": 272.7, "PBE0": 276.6, "ωB97M-V": 277.5, "Hartree–Fock": 280.2, "ZBL": 442.6, "Kr–C": 295.5, "Molière": 389.7}, {"distance_Å": 1.1, "r²SCAN": 165.0, "LDA": 161.7, "PBE0": 165.2, "ωB97M-V": 166.1, "Hartree–Fock": 169.1, "ZBL": 286.1, "Kr–C": 179.5, "Molière": 230.7}, {"distance_Å": 1.2, "r²SCAN": 98.3, "LDA": 95.09, "PBE0": 98.53, "ωB97M-V": 99.22, "Hartree–Fock": 102.7, "ZBL": 189.0, "Kr–C": 110.2, "Molière": 137.8}, {"distance_Å": 1.3, "r²SCAN": 57.4, "LDA": 54.29, "PBE0": 57.69, "ωB97M-V": 58.39, "Hartree–Fock": 62.47, "ZBL": 127.4, "Kr–C": 68.25, "Molière": 82.85}, {"distance_Å": 1.4, "r²SCAN": 31.91, "LDA": 28.86, "PBE0": 32.31, "ωB97M-V": 32.97, "Hartree–Fock": 37.49, "ZBL": 87.37, "Kr–C": 42.54, "Molière": 50.11}, {"distance_Å": 1.5, "r²SCAN": 16.11, "LDA": 13.17, "PBE0": 16.59, "ωB97M-V": 17.32, "Hartree–Fock": 22.01, "ZBL": 60.9, "Kr–C": 26.67, "Molière": 30.47}, {"distance_Å": 1.6, "r²SCAN": 6.414, "LDA": 3.559, "PBE0": 6.946, "ωB97M-V": 7.772, "Hartree–Fock": 12.57, "ZBL": 43.06, "Kr–C": 16.8, "Molière": 18.61}, {"distance_Å": 1.8, "r²SCAN": -2.927, "LDA": -5.584, "PBE0": -2.308, "ωB97M-V": -1.336, "Hartree–Fock": 3.565, "ZBL": 22.3, "Kr–C": 6.745, "Molière": 7.017}, {"distance_Å": 2.0, "r²SCAN": -5.694, "LDA": -8.193, "PBE0": -5.034, "ωB97M-V": -4.021, "Hartree–Fock": 0.783, "ZBL": 11.99, "Kr–C": 2.742, "Molière": 2.68}], "closest_approach": {"about": "The turning point of a head-on collision with that energy in the centre-of-mass frame, by interpolating each method's energies.", "values": [{"energy_eV": 1, "distance_Å": {"r²SCAN": 1.688, "LDA": 1.639, "PBE0": 1.7, "ωB97M-V": 1.722, "Hartree–Fock": 1.97, "ZBL": 2.878, "Kr–C": 2.227, "Molière": 2.207}, "formulas'_errors_in_%_of_r²SCAN's_distance": {"ZBL": 70.5, "Kr–C": 31.9, "Molière": 30.8}, "of_the_methods_but_Hartree–Fock": {"spread_in_%_of_r²SCAN's_distance": 4.9, "against_ZBL": "all stop the atoms closer together"}}, {"energy_eV": 3, "distance_Å": {"r²SCAN": 1.651, "LDA": 1.608, "PBE0": 1.661, "ωB97M-V": 1.677, "Hartree–Fock": 1.825, "ZBL": 2.478, "Kr–C": 1.98, "Molière": 1.976}, "formulas'_errors_in_%_of_r²SCAN's_distance": {"ZBL": 50.1, "Kr–C": 19.9, "Molière": 19.7}, "of_the_methods_but_Hartree–Fock": {"spread_in_%_of_r²SCAN's_distance": 4.2, "against_ZBL": "all stop the atoms closer together"}}, {"energy_eV": 10, "distance_Å": {"r²SCAN": 1.557, "LDA": 1.528, "PBE0": 1.562, "ωB97M-V": 1.572, "Hartree–Fock": 1.638, "ZBL": 2.06, "Kr–C": 1.713, "Molière": 1.727}, "formulas'_errors_in_%_of_r²SCAN's_distance": {"ZBL": 32.4, "Kr–C": 10.1, "Molière": 10.9}, "of_the_methods_but_Hartree–Fock": {"spread_in_%_of_r²SCAN's_distance": 2.8, "against_ZBL": "all stop the atoms closer together"}}, {"energy_eV": 30, "distance_Å": {"r²SCAN": 1.41, "LDA": 1.394, "PBE0": 1.412, "ωB97M-V": 1.416, "Hartree–Fock": 1.442, "ZBL": 1.708, "Kr–C": 1.475, "Molière": 1.503}, "formulas'_errors_in_%_of_r²SCAN's_distance": {"ZBL": 21.2, "Kr–C": 4.6, "Molière": 6.6}, "of_the_methods_but_Hartree–Fock": {"spread_in_%_of_r²SCAN's_distance": 1.5, "against_ZBL": "all stop the atoms closer together"}}, {"energy_eV": 100, "distance_Å": {"r²SCAN": 1.197, "LDA": 1.191, "PBE0": 1.197, "ωB97M-V": 1.198, "Hartree–Fock": 1.205, "ZBL": 1.364, "Kr–C": 1.22, "Molière": 1.263}, "formulas'_errors_in_%_of_r²SCAN's_distance": {"ZBL": 13.9, "Kr–C": 2.0, "Molière": 5.5}, "of_the_methods_but_Hartree–Fock": {"spread_in_%_of_r²SCAN's_distance": 0.7, "against_ZBL": "all stop the atoms closer together"}}, {"energy_eV": 300, "distance_Å": {"r²SCAN": 0.984, "LDA": 0.982, "PBE0": 0.984, "ωB97M-V": 0.985, "Hartree–Fock": 0.987, "ZBL": 1.089, "Kr–C": 0.997, "Molière": 1.05}, "formulas'_errors_in_%_of_r²SCAN's_distance": {"ZBL": 10.6, "Kr–C": 1.3, "Molière": 6.6}, "of_the_methods_but_Hartree–Fock": {"spread_in_%_of_r²SCAN's_distance": 0.3, "against_ZBL": "all stop the atoms closer together"}}, {"energy_eV": 1000, "distance_Å": {"r²SCAN": 0.762, "LDA": 0.761, "PBE0": 0.761, "ωB97M-V": 0.762, "Hartree–Fock": 0.762, "ZBL": 0.827, "Kr–C": 0.768, "Molière": 0.825}, "formulas'_errors_in_%_of_r²SCAN's_distance": {"ZBL": 8.6, "Kr–C": 0.8, "Molière": 8.3}, "of_the_methods_but_Hartree–Fock": {"spread_in_%_of_r²SCAN's_distance": 0.2, "against_ZBL": "all stop the atoms closer together"}}, {"energy_eV": 3000, "distance_Å": {"r²SCAN": 0.58, "LDA": 0.579, "PBE0": 0.58, "ωB97M-V": 0.58, "Hartree–Fock": 0.58, "ZBL": 0.62, "Kr–C": 0.58, "Molière": 0.631}, "formulas'_errors_in_%_of_r²SCAN's_distance": {"ZBL": 7.0, "Kr–C": 0.0, "Molière": 8.8}, "of_the_methods_but_Hartree–Fock": {"spread_in_%_of_r²SCAN's_distance": 0.1, "against_ZBL": "all stop the atoms closer together"}}]}, "momentum_transfer_cross_section": {"about": "The classical scattering integral of 1 − cos θ over the impact area, at that energy in the centre-of-mass frame, by our own quadrature. A calculated curve counts only where it's positive, so the pair's attraction is left out. The nuclear stopping is the energy that the moving atom loses to one at rest, integrated over the impact area, and so is that area times half its loss in a head-on collision. It's for the elements' mean masses, and leaves out electronic stopping.", "values": [{"energy_eV": 100, "area_Å²": {"r²SCAN": 5.05, "LDA": 4.99, "PBE0": 5.05, "ωB97M-V": 5.06, "ZBL": 6.66, "Kr–C": 5.23, "Molière": 5.54}, "formulas'_errors_in_%_of_r²SCAN's_area": {"ZBL": 32.0, "Kr–C": 3.6, "Molière": 9.7}, "nuclear_stopping": {"Ta on Ir": {"energy_in_the_laboratory_eV": 194, "eV_Å²": {"r²SCAN": 489.0, "ZBL": 646.0}}, "Ir on Ta": {"energy_in_the_laboratory_eV": 206, "eV_Å²": {"r²SCAN": 520.0, "ZBL": 686.0}}}}, {"energy_eV": 300, "area_Å²": {"r²SCAN": 3.5, "LDA": 3.48, "PBE0": 3.5, "ωB97M-V": 3.5, "ZBL": 4.31, "Kr–C": 3.57, "Molière": 3.9}, "formulas'_errors_in_%_of_r²SCAN's_area": {"ZBL": 23.2, "Kr–C": 2.0, "Molière": 11.5}, "nuclear_stopping": {"Ta on Ir": {"energy_in_the_laboratory_eV": 582, "eV_Å²": {"r²SCAN": 1020.0, "ZBL": 1250.0}}, "Ir on Ta": {"energy_in_the_laboratory_eV": 619, "eV_Å²": {"r²SCAN": 1080.0, "ZBL": 1330.0}}}}, {"energy_eV": 1000, "area_Å²": {"r²SCAN": 2.15, "LDA": 2.14, "PBE0": 2.15, "ωB97M-V": 2.15, "ZBL": 2.55, "Kr–C": 2.18, "Molière": 2.49}, "formulas'_errors_in_%_of_r²SCAN's_area": {"ZBL": 18.4, "Kr–C": 1.6, "Molière": 15.6}, "nuclear_stopping": {"Ta on Ir": {"energy_in_the_laboratory_eV": 1941, "eV_Å²": {"r²SCAN": 2080.0, "ZBL": 2470.0}}, "Ir on Ta": {"energy_in_the_laboratory_eV": 2062, "eV_Å²": {"r²SCAN": 2210.0, "ZBL": 2620.0}}}}, {"energy_eV": 3000, "area_Å²": {"r²SCAN": 1.28, "LDA": 1.28, "PBE0": 1.28, "ωB97M-V": 1.28, "ZBL": 1.48, "Kr–C": 1.29, "Molière": 1.51}, "formulas'_errors_in_%_of_r²SCAN's_area": {"ZBL": 15.6, "Kr–C": 0.8, "Molière": 18.5}, "nuclear_stopping": {"Ta on Ir": {"energy_in_the_laboratory_eV": 5824, "eV_Å²": {"r²SCAN": 3720.0, "ZBL": 4300.0}}, "Ir on Ta": {"energy_in_the_laboratory_eV": 6187, "eV_Å²": {"r²SCAN": 3950.0, "ZBL": 4570.0}}}}]}, "electronic_states": {"about": "In r²SCAN. The screening is the energy as a share of the bare nuclei's repulsion. The spin is the excess of electrons with one spin over those with the other, or 2S. Where S² is well over S(S + 1), the determinant mixes several spin states, and its spin needn't be the true ground state's. Other methods' spins are given where their lowest configuration's differs. A dipole is positive if the second atom's end is. The next configuration's energy is over the lowest's, and is given only where one that was run lies within 1 eV. It has to differ in its numbers of σ, π, δ or φ electrons, or of doubly filled orbitals.", "values": [{"distance_Å": 0.45, "screening": 0.0413, "electrons": "49 σ, 64 π, 29 δ, 8 φ", "spin": 2, "S²": 2.01, "highest_filled_level_eV": -3.25, "dipole_D": -1.2, "spin_in_other_methods": {"LDA": 0, "PBE0": 0, "ωB97M-V": 0, "Hartree–Fock": 0}, "next_configuration_eV": 0.37, "starts_tried": 20}, {"distance_Å": 0.5, "screening": 0.0322, "electrons": "50 σ, 64 π, 28 δ, 8 φ", "spin": 0, "S²": 0.0, "highest_filled_level_eV": -4.15, "dipole_D": -1.48, "next_configuration_eV": 0.71, "starts_tried": 18}, {"distance_Å": 0.6, "screening": 0.0195, "electrons": "52 σ, 62 π, 28 δ, 8 φ", "spin": 2, "S²": 2.07, "highest_filled_level_eV": -3.43, "dipole_D": -1.43, "next_configuration_eV": 0.11, "starts_tried": 21}, {"distance_Å": 0.7, "screening": 0.0123, "electrons": "52 σ, 62 π, 28 δ, 8 φ", "spin": 4, "S²": 6.0, "highest_filled_level_eV": -3.69, "dipole_D": 0.63, "next_configuration_eV": 0.36, "starts_tried": 23}, {"distance_Å": 0.8, "screening": 0.00797, "electrons": "52 σ, 62 π, 28 δ, 8 φ", "spin": 2, "S²": 2.59, "highest_filled_level_eV": -4.43, "dipole_D": -1.84, "spin_in_other_methods": {"Hartree–Fock": 4}, "next_configuration_eV": 0.07, "starts_tried": 22}, {"distance_Å": 0.9, "screening": 0.0052, "electrons": "52 σ, 62 π, 28 δ, 8 φ", "spin": 2, "S²": 2.26, "highest_filled_level_eV": -4.62, "dipole_D": -2.81, "spin_in_other_methods": {"Hartree–Fock": 4}, "next_configuration_eV": 0.4, "starts_tried": 17}, {"distance_Å": 1.0, "screening": 0.00342, "electrons": "52 σ, 62 π, 28 δ, 8 φ", "spin": 2, "S²": 2.09, "highest_filled_level_eV": -4.44, "dipole_D": -3.12, "spin_in_other_methods": {"Hartree–Fock": 4}, "next_configuration_eV": 0.54, "starts_tried": 17}, {"distance_Å": 1.1, "screening": 0.00224, "electrons": "52 σ, 62 π, 28 δ, 8 φ", "spin": 2, "S²": 2.03, "highest_filled_level_eV": -4.27, "dipole_D": -3.12, "spin_in_other_methods": {"Hartree–Fock": 4}, "next_configuration_eV": 0.33, "starts_tried": 17}, {"distance_Å": 1.2, "screening": 0.00146, "electrons": "53 σ, 61 π, 28 δ, 8 φ", "spin": 2, "S²": 2.01, "highest_filled_level_eV": -4.23, "dipole_D": -1.67, "spin_in_other_methods": {"Hartree–Fock": 4}, "next_configuration_eV": 0.03, "starts_tried": 34}, {"distance_Å": 1.3, "screening": 0.000922, "electrons": "53 σ, 61 π, 28 δ, 8 φ", "spin": 2, "S²": 2.01, "highest_filled_level_eV": -3.97, "dipole_D": -1.64, "spin_in_other_methods": {"LDA": 0, "Hartree–Fock": 4}, "next_configuration_eV": 0.07, "starts_tried": 30}, {"distance_Å": 1.4, "screening": 0.000552, "electrons": "54 σ, 60 π, 28 δ, 8 φ", "spin": 0, "S²": 0.76, "highest_filled_level_eV": -3.85, "dipole_D": -0.34, "spin_in_other_methods": {"Hartree–Fock": 2}, "next_configuration_eV": 0.06, "starts_tried": 30}, {"distance_Å": 1.5, "screening": 0.000299, "electrons": "54 σ, 60 π, 28 δ, 8 φ", "spin": 0, "S²": 0.78, "highest_filled_level_eV": -3.91, "dipole_D": -0.68, "spin_in_other_methods": {"Hartree–Fock": 2}, "next_configuration_eV": 0.03, "starts_tried": 29}, {"distance_Å": 1.6, "screening": 0.000127, "electrons": "54 σ, 60 π, 28 δ, 8 φ", "spin": 0, "S²": 0.79, "highest_filled_level_eV": -3.98, "dipole_D": -0.99, "spin_in_other_methods": {"PBE0": 2, "Hartree–Fock": 2}, "next_configuration_eV": 0.0, "starts_tried": 30}, {"distance_Å": 1.8, "screening": -6.51e-05, "electrons": "53 σ, 60 π, 29 δ, 8 φ", "spin": 2, "S²": 2.02, "highest_filled_level_eV": -3.7, "dipole_D": -1.66, "spin_in_other_methods": {"LDA": 0}, "next_configuration_eV": 0.05, "starts_tried": 30}, {"distance_Å": 2.0, "screening": -0.000141, "electrons": "53 σ, 60 π, 29 δ, 8 φ", "spin": 2, "S²": 2.02, "highest_filled_level_eV": -4.05, "dipole_D": -2.27, "spin_in_other_methods": {"LDA": 0}, "next_configuration_eV": 0.08, "starts_tried": 38}]}, "convergence_with_the_basis": [{"distance_Å": 0.6, "r²SCAN_eV": {"double_zeta": 2656.9, "triple_zeta": 2631.1, "quadruple_zeta": 2625.2}, "triple_over_quadruple_in_%": 0.2}, {"distance_Å": 1.0, "r²SCAN_eV": {"double_zeta": 282.4, "triple_zeta": 276.4, "quadruple_zeta": 273.2}, "triple_over_quadruple_in_%": 1.2}, {"distance_Å": 1.4, "r²SCAN_eV": {"double_zeta": 32.87, "triple_zeta": 31.91, "quadruple_zeta": 31.38}, "triple_over_quadruple_in_%": 1.7}, {"distance_Å": 1.6, "r²SCAN_eV": {"double_zeta": 6.83, "triple_zeta": 6.414, "quadruple_zeta": 6.2}, "triple_over_quadruple_in_%": 3.5}], "against_VASP": {"about": "How close VASP's PAW files can come. These are other runs than those above: r²SCAN without spin and with Fermi smearing of 0.3 eV, for the pair and its atoms, so that both codes treat spin and occupations alike. The values are free energies. VASP had its PBE-made files, a cubic box of 11 Å and the stated cutoff. Its error is against PySCF with all electrons, and includes those of its frozen cores, its overlapping spheres, its cutoff and its box, and that of PySCF's basis. The box's reached 3.5% in tests with Cs, at 3 eV. VASP's error is given as a percentage only where the all-electron repulsion is over 3 eV. A null is a run that didn't converge or finish, as VASP's may not where its spheres overlap far.", "values": [{"distance_Å": 1.2, "all_electrons_eV": 96.35, "VASP_eV": {"Ta and Ir at 400 eV": 19.75, "Ta_pv and Ir at 400 eV": 61.44, "Ta_sv_GW and Ir_sv_GW at 900 eV": 105.9}, "error_in_%": {"Ta and Ir at 400 eV": -79.5, "Ta_pv and Ir at 400 eV": -36.2, "Ta_sv_GW and Ir_sv_GW at 900 eV": 10.0}}, {"distance_Å": 1.3, "all_electrons_eV": 55.35, "VASP_eV": {"Ta and Ir at 400 eV": 9.763, "Ta_pv and Ir at 400 eV": 38.44, "Ta_sv_GW and Ir_sv_GW at 900 eV": 61.6}, "error_in_%": {"Ta and Ir at 400 eV": -82.4, "Ta_pv and Ir at 400 eV": -30.5, "Ta_sv_GW and Ir_sv_GW at 900 eV": 11.3}}, {"distance_Å": 1.4, "all_electrons_eV": 29.98, "VASP_eV": {"Ta and Ir at 400 eV": 3.571, "Ta_pv and Ir at 400 eV": 22.49, "Ta_sv_GW and Ir_sv_GW at 900 eV": 33.36}, "error_in_%": {"Ta and Ir at 400 eV": -88.1, "Ta_pv and Ir at 400 eV": -25.0, "Ta_sv_GW and Ir_sv_GW at 900 eV": 11.3}}, {"distance_Å": 1.5, "all_electrons_eV": 14.27, "VASP_eV": {"Ta and Ir at 400 eV": -0.799, "Ta_pv and Ir at 400 eV": 11.23, "Ta_sv_GW and Ir_sv_GW at 900 eV": 15.88}, "error_in_%": {"Ta and Ir at 400 eV": -105.6, "Ta_pv and Ir at 400 eV": -21.3, "Ta_sv_GW and Ir_sv_GW at 900 eV": 11.3}}, {"distance_Å": 1.6, "all_electrons_eV": 4.615, "VASP_eV": {"Ta and Ir at 400 eV": -3.878, "Ta_pv and Ir at 400 eV": 3.575, "Ta_sv_GW and Ir_sv_GW at 900 eV": 5.322}, "error_in_%": {"Ta and Ir at 400 eV": -184.0, "Ta_pv and Ir at 400 eV": -22.5, "Ta_sv_GW and Ir_sv_GW at 900 eV": 15.3}}, {"distance_Å": 1.8, "all_electrons_eV": -4.635, "VASP_eV": {"Ta and Ir at 400 eV": -7.156, "Ta_pv and Ir at 400 eV": -4.56, "Ta_sv_GW and Ir_sv_GW at 900 eV": -4.523}}, {"distance_Å": 2.0, "all_electrons_eV": -7.345, "VASP_eV": {"Ta and Ir at 400 eV": -8.031, "Ta_pv and Ir at 400 eV": -7.222, "Ta_sv_GW and Ir_sv_GW at 900 eV": -7.327}}, {"distance_Å": 2.2, "all_electrons_eV": -7.376, "VASP_eV": {"Ta and Ir at 400 eV": -7.509, "Ta_pv and Ir at 400 eV": -7.292, "Ta_sv_GW and Ir_sv_GW at 900 eV": -7.357}}, {"distance_Å": 2.4, "all_electrons_eV": null, "VASP_eV": {"Ta and Ir at 400 eV": -6.387, "Ta_pv and Ir at 400 eV": -6.353, "Ta_sv_GW and Ir_sv_GW at 900 eV": -6.384}}]}, "notes_on_the_results": {"doubts": ["It has no MP2 or CCSD(T), since these atoms' levels have no common gap under which to freeze their cores and leave few enough electrons."]}, "run_times": ["a free atom's levels in PySCF, in r²SCAN and then Hartree–Fock, to choose its frozen core, 2 runs (1 atoms): 10 to 37 s each on 16 vCPUs (AMD EPYC).", "all-electron runs of a free atom in PySCF: a search of its configurations in r²SCAN, and then LDA, PBE0, ωB97M-V, Hartree–Fock, 2 runs (1 atoms): 307 to 311 s each on 16 vCPUs (AMD EPYC).", "all-electron runs of the pair at each distance in PySCF: a search of its configurations in r²SCAN, and then LDA, PBE0, ωB97M-V, Hartree–Fock (2 atoms): 22,284 s on 32 vCPUs (AMD EPYC).", "a search of the pair's configurations, in all-electron Hartree–Fock in PySCF (2 atoms): 12,184 s on 32 vCPUs (Intel Xeon).", "all-electron runs of a free atom in PySCF, from each high-spin filling of its s and d orbitals: r²SCAN, LDA, PBE0, ωB97M-V, Hartree–Fock, 2 runs (1 atoms): 191 to 792 s each on 16 vCPUs (AMD EPYC, Intel Xeon).", "all-electron r²SCAN single points without spin in PySCF, of the pair and its atoms (2 atoms): 860 s on 16 vCPUs (AMD EPYC)."]}